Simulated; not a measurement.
{"formula": "MgNi4P2", "space_group": "R-3m", "property": "Bader charges", "method": {"name": "r²SCAN, with Bader's analysis of the density", "program": "our DFT code", "known_error": "In our tests on over 100 crystals, our DFT code's and VASP's mean charges of an element differed by 0.01 e in the median, and by about 0.3 e at most, in perchlorates, where our DFT code's match a calculation with all the electrons."}, "notes": ["Sites are numbered by element in the order of the structure's list, and are given only where an element's atoms differ by 0.05 e or more.", "A Bader charge is not an oxidation state: in a salt it's usually smaller, and in an alloy it also counts how the atoms share the space.", "Our own script averages the atoms' charges, and gives any maximum of the density on a bond between two like atoms of a non-metal or metalloid to those atoms.", "Electrons between the atoms, as in an electride, count as an atom's unless the density has a maximum there."], "caution": "The crystal's structure or ground state is in some doubt; see the notes after the results.", "structure": {"cell": {"a": 3.768, "c": 21.361}, "sites": [["Mg", "3a", 0, 0, 0], ["Ni", "6c", 0, 0, 0.1368], ["Ni", "6c", 0, 0, 0.4158], ["P", "6c", 0, 0, 0.2419]], "relaxed_in": "r²SCAN", "starting_structure": "a calculated one from the Alexandria database"}, "values": {"mean_charges_e": {"Mg": 1.65, "Ni": -0.06, "P": -0.7}, "charges_of_unlike_sites_e": {"Ni1": 0.15, "Ni2": -0.28}, "mean_basin_volumes_Å3": {"Mg": 5.9, "Ni": 12.3, "P": 16.3}}, "ground_state": {"method": "r²SCAN", "program": "our DFT code", "energy_above_hull_meV_per_atom": 103, "magnetic_order": "none"}, "notes_on_the_results": {"notes": ["The remaining notes are on the crystal's structure and ground state.", "The crystal lies 103 meV per atom above another structure of this formula, one from Alexandria in space group P4_2/mnm."]}, "run_times": {"this_property": ["Our DFT code, r²SCAN single point with Bader charges (7 atoms, 1,323 k-points): 53 s on 4 vCPUs (Intel Xeon)."]}}